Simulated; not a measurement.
{"formula": "SrAl2SnS6", "space_group": "C2/c", "property": "refractive index and optical absorption", "method": {"name": "r²SCAN+rVV10 by independent particles, moved to HSE06's gap, without excitons, local fields, phonons or spin–orbit coupling", "program": "dft", "known_error": "In our tests on 54 crystals with direct gaps over 1.2 eV, it missed the refractive index measured below the gap by 3% on average, while Abbe numbers were about a quarter too high, and absorption near the edge was often only half the measured."}, "notes": ["The onsets share the error of HSE06's gap. In our tests on 150 semiconductors to which it gave 1 to 4 eV, HSE06 missed the measured gap by 0.3 eV on average, and was up to about 1 eV too narrow in ionic ones.", "The remaining notes are on the crystal's structure and ground state.", "The gap in r²SCAN+rVV10 is typically 20 to 30% too narrow, by our tests."], "caution": "Some of these results are doubtful; see the notes after them.", "values": {"refractive_index_at_long_wavelengths": 2.42, "electronic_permittivity": 5.84, "refractive_index_at_589_nm": 2.66, "refractive_index_at_589_nm_by_polarisation": {"along b": 2.55, "at 36° from a": 2.62, "at 19° from c": 2.8}, "birefringence_at_long_wavelengths": 0.097, "birefringence_at_589_nm": 0.25, "abbe_number": null, "onset_of_direct_absorption_at_1_per_μm_eV": 1.88, "onset_above_band_gap_eV": 0.19, "onset_of_direct_absorption_at_10_per_μm_eV": 2.72, "direct_absorption_at_589_nm_per_μm": 1.4, "efficiency_of_an_ideal_solar_cell_0.5_μm_thick_by_direct_absorption_percent": 21.9}, "structure": {"cell": {"a": 12.603, "b": 10.926, "c": 6.844, "beta": 107.04}, "sites": [["Sr", "4e", 0, 0.1713, 0.25], ["Al", "8f", 0.2078, 0.0922, 0.7697], ["Sn", "4e", 0, 0.6014, 0.25], ["S", "8f", 0.1039, 0.4078, 0.1369], ["S", "8f", 0.1442, 0.2774, 0.6475], ["S", "8f", 0.134, 0.0401, 0.0136]], "relaxed_in": "r²SCAN+rVV10", "starting_structure": "a calculated one from the Alexandria database"}, "ground_state": {"method": "r²SCAN+rVV10", "program": "dft", "energy_above_hull_meV_per_atom": 64, "magnetic_order": "none"}, "notes_on_the_results": {"notes": ["Every transition is moved up by 0.55 eV, which makes the least direct gap 1.72 eV, as in HSE06. The band gap in HSE06 is 1.69 eV, and without phonons nothing is absorbed between the two.", "The transition across r²SCAN+rVV10's least direct gap, at Γ, is weak: its Kane energy 2|p|²/m is 0.35 eV, as a mean over polarisations. The first transition at that point whose mean Kane energy is 1 eV or more lies 0.45 eV higher.", "Some polarisation reaches 1 per μm at 1.79 eV, and at 2.09 eV all of them do, a spread of 0.30 eV. The first polarisation lies along b and the last at 12° from c, 90° apart.", "Up to 9 eV, the mean ε₂, smoothed by 0.1 eV, has peaks of 2.8 at 3.8 eV and 9.3 at 6.5 eV.", "Light of 589 nm lies above the direct gap, so the index there is the real part of a complex one, which we haven't tested and which can change fast with the wavelength. The mean index rises by 0.1508 from 656 to 486 nm, for an Abbe number of 11.0, which doesn't count, since the crystal absorbs at or near those wavelengths.", "Sunlight (AM1.5G) offers 22.8 mA/cm² above the band gap of 1.69 eV, of which a film 500 nm thick on a mirror, with no reflection at its front, absorbs 17.2. With only the radiative loss of a perfect absorber with that gap, a film's efficiency would be 21.9%.", "The remaining notes are on the crystal's structure and ground state.", "The crystal's relaxation moved far from the starting structure."]}, "run_times": {"this_property": ["HSE06 single point with band energies (20 atoms, 36 k-points, bands at 5 k-points): 24 s on 32 vCPUs (AMD EPYC).", "r²SCAN+rVV10 single point with independent-particle optics (20 atoms, 36 k-points, 160 bands, k·p interpolation between the k-points): 77 s on 4 vCPUs (AMD EPYC).", "r²SCAN+rVV10 single point with independent-particle optics (20 atoms, 36 k-points, 1 k-point for the optics, 39 empty bands): 16 s on 16 vCPUs (AMD EPYC).", "Together these used 22 vCPU-minutes."]}}